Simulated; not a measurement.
{"formula": "TaNiS3", "space_group": "P2_1/m", "property": "electric field gradients and quadrupole couplings", "method": {"name": "r²SCAN+rVV10", "program": "our DFT code", "known_error": "In our tests on 74 crystals, 83 quadrupole couplings of various elements lay typically 10% from the measured ones, and within 25% four times in five, though small ones can be far off."}, "notes": ["The gradients are for atoms at rest. Vzz is the tensor's principal value of largest size. A coupling is the size of eQVzz/h, for the isotope's tabulated quadrupole moment Q (Stone, IAEA, INDC(NDS)-0833, 2021). A site's number counts its element's sites in the structure's order.", "Spin–orbit coupling is left out, which can move the gradients at and beside Ta. In our tests it moved some heavy elements' by next to nothing, and Bi's in Bi₂Se₃ by over half.", "The gradient at Ni is less sure than the known error says. In our repeats of gradients over 0.3 × 10²¹ V/m² that passed our other checks, our DFT code's and VASP's sizes differed by over a quarter at 17 of 48 sites of Ni and 12 of 44 of Ir, against 4% of all others."], "caution": "Some of these results are doubtful; see the notes after them.", "values": {"sites": {"Ni": {"Vzz_1e21_V_per_m2": -4.34, "asymmetry": 0.33, "isotope": "61Ni", "quadrupole_coupling_size_MHz": 17.0, "highest_NQR_line_MHz": 8.65}, "Ta": {"Vzz_1e21_V_per_m2": 16.9, "asymmetry": 0.43, "isotope": "181Ta", "quadrupole_coupling_size_MHz": 1299, "highest_NQR_line_MHz": 273}, "S1": {"Vzz_1e21_V_per_m2": 4.8, "asymmetry": 0.37, "Vzz_axis": "at 12° to its shortest bond (to Ni)", "isotope": "33S", "quadrupole_coupling_size_MHz": 8.06, "highest_NQR_line_MHz": 4.12}, "S2": {"Vzz_1e21_V_per_m2": -7.37, "asymmetry": 0.94, "Vzz_axis": "towards a neighbouring Ta", "isotope": "33S", "quadrupole_coupling_size_MHz": 12.4, "highest_NQR_line_MHz": 7.03}, "S3": {"Vzz_1e21_V_per_m2": -3.03, "asymmetry": 0.85, "Vzz_axis": "at 67° to its shortest bond (to Ni)", "isotope": "33S", "quadrupole_coupling_size_MHz": 5.08, "highest_NQR_line_MHz": 2.83}}}, "structure": {"cell": {"a": 5.818, "b": 3.358, "c": 9.8, "beta": 99.18}, "sites": [["Ni", "2e", 0.1744, 0.25, 0.2622], ["Ta", "2e", 0.4948, 0.25, 0.8107], ["S", "2e", 0.2699, 0.25, 0.0466], ["S", "2e", 0.6753, 0.25, 0.6153], ["S", "2e", 0.7972, 0.25, 0.269]], "relaxed_in": "r²SCAN+rVV10", "starting_structure": "a calculated one from the Alexandria database"}, "ground_state": {"method": "r²SCAN+rVV10", "program": "our DFT code", "energy_above_hull_meV_per_atom": 105, "magnetic_order": "none"}, "notes_on_the_results": {"notes": ["By Löwdin's projections, S1's p orbital along the axis of Vzz holds 1.51 electrons, and the two across it 1.53 each on average; S2's p orbital along the axis of Vzz holds 1.53 electrons, and the two across it 1.43 each on average; S3's p orbital along the axis of Vzz holds 1.61 electrons, and the two across it 1.51 each on average. These counts move charge from anions to cations, so they compare only between sites with like neighbours, and to about 0.03 electron. In our tests an imbalance of under 0.2 electron followed the gradient poorly.", "At Ni and Ta, a coarser mesh of k-points may change the gradient by up to a quarter, or by 0.04 × 10²¹ V/m² where it is small.", "Where the asymmetry is near 1, Vzz's sign and axis say little."]}, "run_times": {"this_property": ["Our DFT code, r²SCAN+rVV10 single point with electric field gradients, 2 runs (10 atoms): 16 s (1,056 k-points) and 33 s (2,016 k-points) on 16 vCPUs (AMD EPYC).", "Our DFT code, r²SCAN+rVV10 single point (10 atoms, 448 k-points): 14 s on 16 vCPUs (AMD EPYC).", "Together these used 17 vCPU-minutes."]}}